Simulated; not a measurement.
{"formula": "NiP3", "space_group": "Im-3", "property": "electric field gradients and quadrupole couplings", "method": {"name": "r²SCAN", "program": "our DFT code", "known_error": "In our tests on 74 crystals, 83 quadrupole couplings of various elements lay typically 10% from the measured ones, and within 25% four times in five, though small ones can be far off."}, "notes": ["The gradients are for atoms at rest. Vzz is the tensor's principal value of largest size. A coupling is the size of eQVzz/h, for the isotope's tabulated quadrupole moment Q (Stone, IAEA, INDC(NDS)-0833, 2021).", "The gradient at Ni is less sure than the known error says. In our repeats of gradients over 0.3 × 10²¹ V/m² that passed our other checks, our DFT code's and VASP's sizes differed by over a quarter at 17 of 48 sites of Ni and 12 of 44 of Ir, against 4% of all others."], "caution": "Some of these results are doubtful; see the notes after them.", "structure": {"cell": {"a": 7.795}, "sites": [["Ni", "8c", 0.25, 0.25, 0.25], ["P", "24g", 0, 0.1425, 0.3558]], "relaxed_in": "r²SCAN", "starting_structure": "a measured one from the Crystallography Open Database"}, "values": {"sites": {"Ni": {"Vzz_1e21_V_per_m2": -1.24, "asymmetry": 0.0, "Vzz_axis": "along ⟨111⟩", "isotope": "61Ni", "quadrupole_coupling_size_MHz": 4.85, "highest_NQR_line_MHz": 2.43}, "P": {"Vzz_1e21_V_per_m2": 4.26, "asymmetry": 0.61}}}, "ground_state": {"method": "r²SCAN", "program": "our DFT code", "energy_above_hull_meV_per_atom": 0, "magnetic_order": "none"}, "notes_on_the_results": {"notes": ["By Löwdin's projections, Ni's d orbitals hold 8.76 electrons, and dxy + dx²−y² − (dxz + dyz)/2 − dz² is −0.08, with z along the axis of Vzz. These counts move charge from anions to cations, so they compare only between sites with like neighbours, and to about 0.03 electron. A positive imbalance makes Vzz more positive, but uneven p orbitals, which aren't counted, often outweigh it.", "At P, a coarser mesh of k-points may change the gradient by up to a quarter, or by 0.04 × 10²¹ V/m² where it is small."]}, "run_times": {"this_property": ["Our DFT code, r²SCAN single point with electric field gradients (16 atoms, 864 k-points): 4 s on 16 vCPUs (AMD EPYC).", "Our DFT code, r²SCAN single point with electric field gradients (16 atoms, 8×8×8 k-mesh): 14 s on 4 vCPUs (AMD EPYC).", "Our DFT code, r²SCAN single point (16 atoms, 8×8×8 k-mesh): 21 s on 4 vCPUs (AMD EPYC).", "Together these used 3.4 vCPU-minutes."]}}